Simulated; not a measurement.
{"film": "Mo2N", "face": "β-Mo₂N(001)", "precursor": "MoF6", "co_reactants": ["NH3", "H2"], "about": "A calculated cycle of thermal atomic layer deposition (ALD), in growth on one face of the film itself, so it says nothing of nucleation on another material. Its values are calculated, and use a measurement only where they say so. The precursor and the process may never have been tried, and volatility wasn't calculated. * marks an adsorbed species, (g) a gas and (s) a solid. Formulas show which atoms are joined, and no multiple bonds.", "caveat": "In rev-vdW-DF2's tests of this slab with Cl, CO and an adatom, a finer k-mesh than the energies' moved an energy of adsorption by up to 0.03 eV (1.3%), a wider cell (where the site was the same) by 0.01 eV (0.4%), and more held layers by 0.01 eV (0.6%), where the percentages are of those energies' mean size. In rev-vdW-DF2 3.5% of the bulk crystal's phonon modes are imaginary, down to 125i cm⁻¹, so it may distort, though this slab didn't. By that functional's static energies this ending would take up more N wherever the film is stable, so a lone fragment here binds to a face that would probably be partly covered. Vibrations are taken on a rigid slab, so by the reduced mass the stretch of a bond to one of its N, other than H's, can be a quarter or more too low. The film is taken to be this form of the crystal, though it may grow in another, or be amorphous.", "series": ["Thermal ALD on β-Mo₂N(001) with NH3 and then H2, in which the metal's precursor changes", "Thermal ALD on β-Mo₂N(001) from MoF6, in which the co-reactant changes", "Thermal ALD from MoF6 and NH3 and then H2, in which the film or its face changes"], "conditions": "MoF6 at 10 Pa for 2 s, then NH3 at 100 Pa for 10 s, then H2 at 100 Pa for 10 s, each followed by 5 s in vacuum.", "method": {"slab": "The slab was cut from the crystal at rev-vdW-DF2's lattice (a = 4.244, c = 7.987 Å), and is 10.3 Å thick, with its lowest 67% of atoms held and Mo and N outermost. In rev-vdW-DF2 it had the lowest surface energy of 12 endings with the film's own formula, of 8 low-index faces that aren't polar, each in its smallest cell.", "dft": "Plane-wave PAW DFT in our DFT code. Each adsorbed fragment and each step was calculated alone on a slab about 11 to 14 Å wide. Learned potentials proposed poses and paths, and rev-vdW-DF2 gave the structures and the adsorbates' harmonic vibrations. r²SCAN+rVV10, optB88-vdW and RPBE are single points on those. optB88-vdW is close kin to rev-vdW-DF2, so their agreement shows little. RPBE has no dispersion, and can leave a molecule unbound on those structures, which acts as a false barrier to its landing, so its kinetics means little for bulky precursors.", "network": "The steps were listed by rule: the loss of each ligand, the scissions of small fragments, chosen transfers of H and of ligands, and the ways to volatile products. A step outside that list may be faster. A metal complex or silane that any of our cycles doses is taken only in the pose in which it lands, even where a step makes it on the face. Some have a form that is lower by 0.2 to about 2 eV, so such a step can be far too slow. On a nitride the metal can also take one NH3, or a fragment of it, which may have fewer H as ligands leave. It keeps that while its other ligands leave in one assumed order. The metal and its N then join a nitride as at a kink, bare or with one adsorbed O, or in the further run with one halogen, and nitrides can grow in every run. No N bridges two adsorbed metal atoms, and the slab's own N can be bonded to, but leaves only by way of the solid. An amine or a hydrazine gives the metal N only by breaking on the face. For crowding, species with only N, H and the metal count as a co-reactant's, whichever reactant brought their N.", "rates": "Harmonic transition-state theory, on the adsorbates' own modes less a saddle's lowest, with those under 50 cm⁻¹ raised to that, and ideal gases with their full entropy. There's no tunnelling, and equivalent paths count once. Diffusion and a molecule's landing in its adsorbed state are assumed to have no barrier. An atom joins or leaves a solid, with no barrier, as a bare adatom. On a flat face a lone one usually lies well above the solid, so the last ligand may leave more easily at a real step or island. A metal atom can also do so with one of the face's O, as at a kink, and in a further run with one halogen. Either can give etching, which may or may not be real. Where DFT's layers of a compound film's own elements, or of Al or Zn, gather into islands, atoms also pass straight between those and the solids, which can speed etching as well as growth, though a step's values are a lone adatom's. Other atoms first have to leave theirs.", "simulation": "Our own mean-field rate equations, with 15 sites a nm² and nothing fitted to measurements, ran from the clean face for up to 100 cycles. Residues can go on building up for thousands, so even a growth that isn't marked as still changing may later fall, or stop. By-products never return, one with a metal, Si or B but no C or H leaves no faster than its vapour pressure in that functional allows (where it isn't also a reactant, and the calculated solids and 100 Pa of O2 can make it up; RPBE's is often many powers of ten above the others', and can give false etching), and the face keeps its structure. In a cycle, residues stay on top and block the face, and a solid that their chemical potentials favour is only noted. The precursor was also run by itself, on the steps that all its cycles on this face share, and once more with its metal's carbides, nitrides, oxides and phosphides free to grow and one atomic layer of the film within reach. Any carbon of its own can also become graphite, with no barrier, in a third such run, and in no other. In those three its own O, and its N except on a nitride, are crowded as its other fragments are. No other solid has a surface of its own, so the model can miss the growth of an oxide that ends a real window. The cycles ended sooner only where they repeated exactly, or were very slow to integrate. Any others are marked as still changing if their deposit varied by over 5% plus 0.005 atoms a nm² in the last 30, unless they swing. A swing's mean can depend on the time steps. The metal and each calculated compound of the film's two elements can grow, with no barrier to nucleation or to mixing, though a bare metal atom reaches a compound only through its pure solid, and one atomic layer of the earlier film can react in each cycle, or in the whole of a reactant's run by itself. Many windows rest on that depth. Bare foreign adatoms that are under 1e-20 a site name no solid, unless the face also holds islands of them, or bare carbon chains.", "crowding": "A fragment's binding weakens as in DFT's layers of it, or of one with the same two or more atoms other than H, and steeply beyond the densest, which a small cell can make too sharp for a large ligand. Any other, and NH3, is raised by the layer's spreading pressure times its van der Waals footprint, and if it's volatile by at most its binding. Any attraction in DFT's layers is left out, unless single atoms gather into islands. A gas with a calculated vapour pressure counts as volatile above 1e-4 Pa, a sharp switch that can itself start or stop the growth. Only this cycle's own layers lend their curves, so another cycle on this face may crowd the same fragment differently. A molecule that may lie on top of the layer takes almost no room, so one that evaporates slowly can pile up past a layer. A metal complex's saddle is raised as its reactants are, and any other by the mean of its two sides. There are no hydrogen bonds between unlike species, so NH3 and H2O are hindered too much. In 5678 of our rev-vdW-DF2 calculations of a fragment or a saddle in a layer of another, made after this rule was chosen, the mean rise was 0.52 eV, and 0.80 eV by this rule, whose mean error was 0.50 eV (77% of the rises' mean size). 40% of those layers were of O, CO, Cl or F, and 75% on pure metals. A full layer can jam, since a step's products need their whole size in it, which can give a false lack of growth. Growth can be very sensitive to those sizes: making one residue 7% smaller cut one cycle's a hundredfold, and giving fragments that differ only in H their own sizes, in place of one, moved some onsets by over 200 K, in several functionals alike. The model also assumes that H crowds only H, that bare metal atoms crowd only each other, that a co-reactant's own O, N, halogen, Si, B, Al or Zn species crowd only each other (but for O beside a halide or oxide precursor), and that all the rest crowd each other. In DFT's layers those groups do crowd each other. The assumption stands in for a real layer's defects and for reactions on top of it, so the groups' amounts can add up to more than a real face holds. One further run has a single group."}, "checks_against_measurements": ["This model missed our pass mark against published processes (70% of each outcome right, and temperatures within 50 K, better than guessing their median and 75% in order). So did an earlier version, whose cases guided its changes. It ran at its own doses, on flat faces, and is fitted to no case, but wasn't built blind to any. Growth counted, self-limited or not, at any temperature that the paper tried, unless one foreign solid stayed favoured. The figures are rev-vdW-DF2's. Its new cases are too few for a pass. Of 6 processes that grew the metal, it grew it in 3, but all of those are just old cases with one more dose. In 6 that grew an oxide or a nitride, it grew no metal, but nothing else either. For 7 precursors, its temperatures of decomposition were a mean 219 K from the published ones (42% of the absolute temperature; +162 K with its sign), or 120 K (23%; +40 K) if their carbon can become graphite, against 85 K for guessing their median. Many of the published ones are only upper bounds, and one is disputed. On the old cases, which are no test of the changes, it grew the metal in 19 of the 24 that did (RPBE in 4, and rev-vdW-DF2 in 2 if every adsorbate crowds every other), and wrongly in 3 of the 11 that didn't. It was off by 78 K (16%; +58 K) in 18 lowest reported temperatures of growth, against 47 K for guessing, and by 267 K (50%; +255 K) in 8 of decomposition, or 126 K (24%; +37 K) with graphite, against 86 K. Temperatures outside 50 to 650 °C count as those ends, and without graphite 9 of the 15 precursors didn't decompose below 650 °C. Most of the processes that grew the metal burn the ligands of Ru, Rh or Ir, and none confirms the model's growth from a chloride, or of a silicide or an aluminide.", "The model also missed our pass mark on published processes for Co, Cu, Ni, Pt, W and four nitrides, with no silicide or aluminide among them. They were listed beforehand, but the model was then changed after runs on closely related cycles, and a few weren't calculated. In rev-vdW-DF2 it grew the metal in 13 of 15 that did (7 if every adsorbate crowds every other, and 4 in RPBE), though two of those were only a Cu precursor's own decomposition. The count stayed at 13 until more of nitrogen's steps were added, which made it 14, but that came after these results had been seen, so the gain is no test. It grew the metal in just 2 of 12 more that had been set aside as poorer tests. It grew a conducting nitride in 2 of 10 that did, and only from 450 °C. Of 28 that gave an oxide, another nitride or nothing, it wrongly grew the conductor in 11 (4 with that crowding), and nothing in 14. With O₂ or O₃ as the only co-reactant, all 12 processes of Co, Cu, Ni and W really gave oxides, but it gave the metal in 7. It was off by a mean 122 K (23% of the absolute temperature; +89 K with its sign) in 11 lowest reported temperatures of growth, most of all on the nitrides, against 79 K for guessing their median. In 11 temperatures of decomposition, many only bounds and none on Cu or Ni, it was off by 264 K (51%; +264 K), or 135 K (26%; +84 K) with graphite, against 66 K. Those figures count as 650 °C the 2 that didn't grow below that, and the 7 that didn't decompose (1 with graphite).", "Against the tabulated enthalpies of 26 whole reactions of 12 precursors (halides, carbonyls and RuO₄), for each molecule of precursor, the mean absolute error was 1.57 eV (47% of the mean size) in rev-vdW-DF2, 1.59 (47%) in r²SCAN+rVV10, 1.94 (57%) in optB88-vdW and 1.76 (52%) in RPBE. Every one was too far uphill in every method, so the methods' spread doesn't show this error. VASP repeated three of them in all but RPBE, and was a further 0.05 to 0.36 eV uphill (2% to 13% of the error). In rev-vdW-DF2, 93 differences between them of over 0.3 eV (5.1 on average) were 15% off, and 95% had the right sign. So rev-vdW-DF2 missed our pass mark (0.5 eV and 15%). For 3 that burn two precursors' ligands, the mean absolute error was 5.53 eV (8.9% of the mean size) in rev-vdW-DF2, 4.46 (7.1%) in r²SCAN+rVV10, 5.67 (9.1%) in optB88-vdW and 4.88 (7.8%) in RPBE. So rev-vdW-DF2 missed our pass mark (the same).", "Against 15 barriers of small molecules on Ru, Rh, Ir and NiAl, derived from measurements (three are those of functionals that match molecular beams, one of them RPBE), the mean absolute error was 0.41 eV (46% of the mean size) in rev-vdW-DF2, 0.50 (55%) in r²SCAN+rVV10, 0.35 (39%) in optB88-vdW and 0.16 (18%) in RPBE. On average rev-vdW-DF2 put the 7 from the gas 0.56 eV (77%) too low, the 5 splittings on the surface 0.29 eV (31%) too low and the 3 recombinations 0.28 eV (22%) too high. In rev-vdW-DF2, 29 differences between them of over 0.2 eV (0.87 on average) were 58% off, and 86% had the right sign. So rev-vdW-DF2 missed our pass mark (0.2 eV and 25%, with differences under 50% off and 85% right in sign). RPBE met it. Trends between faces are barely tested. No measured case had a halogen, a precursor or a large ligand, or was on Mo or a silicide.", "Against 9 binding energies of H, O and small molecules on Ru, Rh and Ir, derived from measurements, the mean absolute error was 0.33 eV (29% of the mean size) in rev-vdW-DF2, 0.49 (43%) in r²SCAN+rVV10, 0.33 (29%) in optB88-vdW and 0.29 (25%) in RPBE. In rev-vdW-DF2, all of them were too strong. RPBE's error is mostly that of NH₃ and two alkanes, which it binds too weakly or not at all. In rev-vdW-DF2, 7 differences between them of over 0.2 eV (0.61 on average) were 25% off, and 100% had the right sign. So rev-vdW-DF2 missed our pass mark (0.2 eV and 25%, with differences under 50% off and 85% right in sign). Trends between faces are barely tested. No measured case had a halogen, a precursor or a large ligand, or was on Mo or a compound."], "this_network": {"fragments": 67, "steps": {"with a saddle": 137, "with no saddle on their lowest proposed path": 5, "with an estimated top": 10, "dropped, since a fragment of theirs falls apart by itself": 2, "left out for want of a value": 1}, "layers": 7, "left_out": ["Mo(NH)F5* + H* → Mo(NH)F4* + HF*"]}, "how_steps_are_given": "Each functional's list is the reaction energy and the barrier (electronic, in eV), and log10 of the rate constant per second at 200, 300 and 400 °C. All are for the bare face, and count from reactants that lie apart, so crowding changes them. A rate is the constant times each reactant's coverage, and a landing's is for one site at its dose's pressure. The bonds and the prefactor are rev-vdW-DF2's, and the prefactor goes with the electronic barrier at 300 °C. The lists of fastest steps rank only scissions, chosen transfers and desorption, and not additions or most other reverse steps, which may be faster.", "cycle": {"simulation": "rev-vdW-DF2's at 625 °C", "outcome": "self-limited growth, off the film's composition", "its last cycle's balance for each Mo atom, to two figures, without traces but with side reactions, which an endless supply of gas can make huge": "50 MoF6(g) + 340 NH3(g) → 0.2 Mo2N(s) + 0.61 MoN(s) + 49 MoF5(g) + 0.19 MoF4(g) + 480 H2(g) + 170 N2(g) + 55 HF(g)", "doubt": "For its gases to leave at 625 °C, the model's crowding has to weaken their binding: MoF5's by at least 1.7 eV. On a real face they may stay, or react in another way.", "route": "One closed route along that cycle's net flows, for one unit of MoN. Others run beside it, so its net reaction needn't be the balance. On balance this route takes up no H2.", "net": {"reaction": "MoF6(g) + 2 NH3(g) → MoN(s) + 1/2 N2(g) + 6 HF(g)", "electronic energy, and free energy at 200, 300 and 400 °C with each gas at 1 bar, in eV": {"rev-vdW-DF2": [1.98, -0.5, -0.96, -1.43], "r²SCAN+rVV10": [2.36, -0.12, -0.59, -1.05], "optB88-vdW": [2.27, -0.2, -0.67, -1.14], "RPBE": [2.3, -0.17, -0.64, -1.11]}, "agreement": "The functionals agree on the sign at 300 °C, where they differ by up to 0.37 eV, or 52% of its mean size."}, "doses": [{"dose": "MoF6", "sum": "MoN(s) + MoF6(g) → Mo2N(s) + 6 F*", "steps": [{"step": "MoF6(g) → MoF6*", "rev-vdW-DF2": [-3.83, 0.0, 3.7, 3.7, 3.7], "r²SCAN+rVV10": [-5.04, 0.0, 3.7, 3.7, 3.7], "optB88-vdW": [-4.06, 0.0, 3.7, 3.7, 3.7], "RPBE": [-2.58, 0.0, 3.7, 3.7, 3.7]}, {"step": "MoF6* → MoF5* + F*", "rev-vdW-DF2": [-2.26, 0.13, 10.9, 11.1, 11.3], "r²SCAN+rVV10": [-2.28, 0.36, 8.5, 9.1, 9.6], "optB88-vdW": [-2.19, 0.18, 10.3, 10.6, 10.9], "RPBE": [-2.12, 0.43, 7.7, 8.5, 9.0], "bonds_at_the_saddle": "Mo–F 2.68 Å", "log10_prefactor": 12.3}, {"step": "MoF5* → MoF4* + F*", "rev-vdW-DF2": [-0.33, 0.94, 3.6, 5.3, 6.5], "r²SCAN+rVV10": [-0.32, 1.04, 2.5, 4.4, 5.7], "optB88-vdW": [-0.36, 0.9, 4.0, 5.6, 6.8], "RPBE": [-0.28, 0.85, 4.5, 6.1, 7.2], "bonds_at_the_saddle": "Mo–F 3.03 Å", "log10_prefactor": 13.6}, {"step": "MoF4* → MoF3* + F*", "rev-vdW-DF2": [0.27, 0.81, 4.6, 6.1, 7.2], "r²SCAN+rVV10": [0.55, 1.11, 1.4, 3.4, 4.9], "optB88-vdW": [0.32, 0.85, 4.2, 5.7, 6.9], "RPBE": [0.11, 0.72, 5.5, 6.8, 7.8], "bonds_at_the_saddle": "Mo–F 3.35 Å", "log10_prefactor": 13.2}, {"step": "MoF3* → MoF2* + F*", "rev-vdW-DF2": [0.01, 0.5, 7.5, 8.4, 9.1], "r²SCAN+rVV10": [0.06, 0.56, 6.8, 7.9, 8.6], "optB88-vdW": [-0.08, 0.4, 8.6, 9.3, 9.8], "RPBE": [0.0, 0.54, 7.0, 8.0, 8.7], "bonds_at_the_saddle": "Mo–F 3.60 Å", "log10_prefactor": 12.8}, {"step": "MoF2* → MoF* + F*", "rev-vdW-DF2": [0.26, 0.69, 6.5, 7.8, 8.7], "r²SCAN+rVV10": [0.34, 0.76, 5.7, 7.1, 8.1], "optB88-vdW": [0.31, 0.74, 6.0, 7.3, 8.3], "RPBE": [0.02, 0.51, 8.4, 9.4, 10.0], "bonds_at_the_saddle": "Mo–F 2.72 Å", "log10_prefactor": 13.8}, {"step": "MoNF* → MoN* + F*", "rev-vdW-DF2": [0.73, 1.2, 0.2, 2.5, 4.0], "r²SCAN+rVV10": [0.76, 1.29, -0.7, 1.7, 3.4], "optB88-vdW": [0.69, 1.16, 0.7, 2.8, 4.3], "RPBE": [0.84, 1.42, -2.0, 0.6, 2.4], "bonds_at_the_saddle": "Mo–F 2.85 Å", "log10_prefactor": 13.0}, {"step": "MoN* → MoN(s), as at a kink, with no saddle by assumption", "reaction_energy_eV": {"rev-vdW-DF2": -1.64, "r²SCAN+rVV10": -1.71, "optB88-vdW": -1.57, "RPBE": -1.44}}, {"step": "2 MoN(s) → Mo2N(s) + N*", "reaction_energy_eV": {"rev-vdW-DF2": -0.16, "r²SCAN+rVV10": -0.08, "optB88-vdW": -0.11, "RPBE": -0.35}}, {"step": "MoF* + N* → MoNF*", "rev-vdW-DF2": [-0.24, 0.75, 4.5, 5.9, 6.9], "r²SCAN+rVV10": [-0.4, 0.67, 5.3, 6.5, 7.4], "optB88-vdW": [-0.27, 0.68, 5.3, 6.5, 7.4], "RPBE": [-0.33, 0.54, 6.7, 7.7, 8.4], "bonds_at_the_saddle": "Mo–N 2.58 Å", "log10_prefactor": 12.5}]}, {"dose": "NH3", "sum": "Mo2N(s) + 2 NH3(g) + 6 F* → 2 MoN(s) + 1/2 N2(g) + 6 HF(g)", "steps": [{"step": "NH3(g) → NH3*", "times": "2", "rev-vdW-DF2": [-1.28, 0.0, 5.3, 5.2, 5.2], "r²SCAN+rVV10": [-1.35, 0.0, 5.3, 5.2, 5.2], "optB88-vdW": [-1.3, 0.0, 5.3, 5.2, 5.2], "RPBE": [-0.73, 0.0, 5.3, 5.2, 5.2]}, {"step": "NH3* → NH2* + H*", "times": "2", "rev-vdW-DF2": [-0.25, 1.12, 2.8, 4.5, 5.7], "r²SCAN+rVV10": [-0.26, 1.17, 2.3, 4.1, 5.3], "optB88-vdW": [-0.2, 1.15, 2.4, 4.2, 5.4], "RPBE": [-0.05, 1.24, 1.5, 3.4, 4.8], "bonds_at_the_saddle": "N–H 1.48 Å", "log10_prefactor": 14.3}, {"step": "NH2* → NH* + H*", "times": "2", "rev-vdW-DF2": [-0.28, 1.1, 2.9, 4.7, 6.0], "r²SCAN+rVV10": [-0.14, 1.23, 1.5, 3.5, 5.0], "optB88-vdW": [-0.21, 1.15, 2.4, 4.3, 5.6], "RPBE": [-0.09, 1.25, 1.4, 3.4, 4.9], "bonds_at_the_saddle": "N–H 1.34 Å", "log10_prefactor": 14.4}, {"step": "NH* → H* + N*", "times": "2", "rev-vdW-DF2": [-0.07, 1.09, 2.9, 4.7, 6.0], "r²SCAN+rVV10": [-0.04, 1.09, 2.9, 4.7, 5.9], "optB88-vdW": [-0.01, 1.12, 2.5, 4.4, 5.7], "RPBE": [0.01, 1.11, 2.6, 4.5, 5.8], "bonds_at_the_saddle": "N–H 1.45 Å", "log10_prefactor": 14.3}, {"step": "Mo2N(s) + N* → 2 MoN(s)", "reaction_energy_eV": {"rev-vdW-DF2": 0.16, "r²SCAN+rVV10": 0.08, "optB88-vdW": 0.11, "RPBE": 0.35}}, {"step": "F* + H* → HF*", "times": "6", "rev-vdW-DF2": [1.42, 1.48, -2.5, 0.4, 2.3], "r²SCAN+rVV10": [1.52, 1.58, -3.5, -0.4, 1.6], "optB88-vdW": [1.44, 1.52, -2.7, 0.2, 2.1], "RPBE": [1.35, 1.49, -2.3, 0.4, 2.3], "bonds_at_the_saddle": "F–H 1.16 Å", "log10_prefactor": 13.5}, {"step": "HF* → HF(g)", "times": "6", "rev-vdW-DF2": [0.49, 0.49, 9.5, 10.4, 11.0], "r²SCAN+rVV10": [0.6, 0.6, 8.4, 9.5, 10.2], "optB88-vdW": [0.5, 0.5, 9.5, 10.4, 10.9], "RPBE": [0.15, 0.15, 13.0, 13.1, 13.1], "log10_prefactor": 14.7}, {"step": "2 N* → N2*", "times": "1/2", "rev-vdW-DF2": [1.16, 2.63, -15.4, -10.5, -7.1], "r²SCAN+rVV10": [1.11, 2.58, -14.9, -10.0, -6.7], "optB88-vdW": [1.17, 2.56, -14.7, -9.9, -6.6], "RPBE": [1.05, 2.5, -14.0, -9.3, -6.1], "bonds_at_the_saddle": "N–N 2.15 Å", "log10_prefactor": 12.6}, {"step": "N2* → N2(g)", "times": "1/2", "rev-vdW-DF2": [1.45, 1.45, 1.8, 4.4, 6.2], "r²SCAN+rVV10": [1.52, 1.52, 1.1, 3.8, 5.7], "optB88-vdW": [1.38, 1.38, 2.6, 5.0, 6.8], "RPBE": [0.55, 0.55, 11.4, 12.3, 12.9], "log10_prefactor": 17.1}]}]}, "competing_reactions": {"fastest_steps_of_each_reactant_and_ligand": {"MoF6*": [{"step": "MoF6* → MoF5* + F*", "values": "as above"}, {"step": "MoF6* + H* → MoF5* + HF*", "rev-vdW-DF2": [-0.84, 1.02, -1.6, 0.5, 2.0], "r²SCAN+rVV10": [-0.76, 1.42, -5.9, -3.0, -1.0], "optB88-vdW": [-0.75, 1.04, -1.9, 0.3, 1.8], "RPBE": [-0.77, 1.28, -4.5, -1.9, 0.0], "bonds_at_the_saddle": "Mo–F 1.97 Å, F–H 1.58 Å", "log10_prefactor": 9.4}, {"step": "MoF6* → MoF6(g)", "rev-vdW-DF2": [3.83, 3.83, -23.6, -16.6, -11.8], "r²SCAN+rVV10": [5.04, 5.04, -36.4, -27.2, -20.8], "optB88-vdW": [4.06, 4.06, -26.0, -18.6, -13.4], "RPBE": [2.58, 2.58, -10.2, -5.6, -2.4], "log10_prefactor": 17.1}], "NH3*": [{"step": "NH3* + NH* → 2 NH2*", "rev-vdW-DF2": [0.03, 0.74, 5.2, 6.3, 7.1], "r²SCAN+rVV10": [-0.11, 0.61, 6.5, 7.4, 8.0], "optB88-vdW": [0.01, 0.73, 5.3, 6.4, 7.2], "RPBE": [0.04, 0.69, 5.6, 6.7, 7.4], "bonds_at_the_saddle": "N–H 1.39 Å, N–H 1.22 Å", "log10_prefactor": 12.8}, {"step": "NH3* + N* → NH2* + NH*", "rev-vdW-DF2": [-0.19, 0.85, 4.3, 5.6, 6.5], "r²SCAN+rVV10": [-0.21, 0.8, 4.8, 6.0, 6.9], "optB88-vdW": [-0.2, 0.87, 4.0, 5.3, 6.3], "RPBE": [-0.06, 0.88, 3.9, 5.3, 6.2], "bonds_at_the_saddle": "N–H 1.20 Å, N–H 1.45 Å", "log10_prefactor": 13.0}, {"step": "NH3* → NH3(g)", "rev-vdW-DF2": [1.28, 1.28, 2.6, 4.8, 6.3], "r²SCAN+rVV10": [1.35, 1.35, 1.9, 4.2, 5.7], "optB88-vdW": [1.3, 1.3, 2.5, 4.7, 6.2], "RPBE": [0.73, 0.73, 8.5, 9.7, 10.4], "log10_prefactor": 16.1}, {"step": "NH3* → NH2* + H*", "values": "as above"}], "H2*": [{"step": "H2* → 2 H*", "rev-vdW-DF2": [-0.37, 0.18, 12.2, 12.4, 12.6], "r²SCAN+rVV10": [-0.29, 0.15, 12.5, 12.7, 12.8], "optB88-vdW": [-0.26, 0.19, 12.2, 12.4, 12.6], "RPBE": [-0.26, 0.17, 12.4, 12.6, 12.7], "bonds_at_the_saddle": "H–H 1.35 Å", "log10_prefactor": 14.0}, {"step": "H2* → H2(g)", "rev-vdW-DF2": [0.58, 0.58, 9.6, 10.5, 11.2], "r²SCAN+rVV10": [0.69, 0.69, 8.4, 9.5, 10.3], "optB88-vdW": [0.55, 0.55, 9.9, 10.7, 11.3], "RPBE": [0.33, 0.33, 12.3, 12.7, 13.0], "log10_prefactor": 15.6}, {"step": "H2* + F* → HF* + H*", "rev-vdW-DF2": [1.05, 1.18, 1.6, 3.8, 5.3], "r²SCAN+rVV10": [1.22, 1.35, -0.2, 2.3, 4.1], "optB88-vdW": [1.19, 1.29, 0.5, 2.8, 4.5], "RPBE": [1.09, 1.21, 1.3, 3.5, 5.1], "bonds_at_the_saddle": "H–H 1.86 Å, H–F 0.96 Å", "log10_prefactor": 14.2}]}, "the_precursor_alone": {"about": "One dose and purge of the precursor on the clean face at 400 °C, in rev-vdW-DF2's simulation.", "gases_given_off_less_taken_up_per_nm2": {"MoF6(g)": -11, "MoF5(g)": 11}, "left_on_each_nm2": {"F*": 11, "N*": 5.0}, "doubt": "For its gases to leave at 400 °C, the model's crowding has to weaken their binding: MoF5's by at least 2.6 eV. On a real face they may stay, or react in another way.", "one_of_its_routes": "MoF6(g) → MoF5(g) + F*", "steps": [{"step": "MoF6(g) → MoF6*", "values": "as above"}, {"step": "MoF6* → MoF5* + F*", "values": "as above"}, {"step": "MoF5* → MoF5(g)", "rev-vdW-DF2": [5.48, 5.48, -37.7, -27.7, -20.7], "r²SCAN+rVV10": [6.39, 6.39, -47.5, -35.8, -27.6], "optB88-vdW": [5.56, 5.56, -38.6, -28.5, -21.4], "RPBE": [3.96, 3.96, -21.5, -14.4, -9.4], "log10_prefactor": 20.4}]}, "by_thermodynamics": {"about": "Each reactant's most favourable overall reaction by itself or with the film, whatever its rate, among the calculated solids and this network's gases, by rev-vdW-DF2's free energy at 300 °C.", "MoF6": "none", "NH3": {"reaction": "Mo2N(s) + NH3(g) → 2 MoN(s) + 3/2 H2(g)", "electronic energy, and free energy at 200, 300 and 400 °C with each gas at 1 bar, in eV": {"rev-vdW-DF2": [-0.3, -0.66, -0.67, -0.69], "r²SCAN+rVV10": [-0.24, -0.6, -0.61, -0.63], "optB88-vdW": [-0.39, -0.75, -0.76, -0.78], "RPBE": [0.36, 0.0, -0.01, -0.03]}, "agreement": "The functionals agree on the sign at 300 °C, where they differ by up to 0.75 eV, or 146% of its mean size."}, "H2": "none"}, "decomposition_in_the_gas": {"method": "Single points in Gaussian bases in our DFT code, on PBE0-D3(BJ) structures, for the single steps that a search with the learned potential OrbMol-v2 found likeliest. Saddles have transition-state theory's rates, and bonds that break without one a ceiling, from rejoining at every collision. The rates are for 10 Pa of the vapour in 100 Pa of N2, and are forward ones alone, so less is lost where the products rejoin. Surfaces, chains and routes of several steps aren't counted, and can be far faster. Against 5 measured rates of silanes' and aluminium alkyls' eliminations at high pressure, the rates were off by a mean factor of 18.1 in ωB97M-V, 19.8 in PBE0-D3(BJ) and 86.0 in r²SCAN-D4. As free-energy barriers, in ωB97M-V, 8 differences between them of over 0.2 eV (0.68 on average) were 29% off, and 100% had the right sign. So ωB97M-V missed our pass mark (tenfold, with differences under 50% off and 85% right in sign). No transition metal's rate was checked, nor the slowing at low pressure. These rates aren't in the simulation.", "MoF6": {"fastest_at_400_°C": "MoF6 → MoF5 + F", "log10 of a ceiling on the calculated channels' forward rate per second at 200, 300 and 400 °C": {"ωB97M-V": [-19.4, -12.8, -8.2], "PBE0-D3(BJ)": [-20.0, -13.2, -8.6], "r²SCAN-D4": [-26.0, -18.2, -12.8], "ωB97M(2)": [-21.4, -14.5, -9.6], "CCSD(T)": [-19.9, -13.2, -8.6]}}, "NH3": {"fastest_at_400_°C": "NH3 → NH2 + H", "log10 of a ceiling on the calculated channels' forward rate per second at 200, 300 and 400 °C": {"ωB97M-V": [-38.2, -29.6, -23.6], "PBE0-D3(BJ)": [-36.8, -28.6, -22.7], "r²SCAN-D4": [-36.3, -28.1, -22.3], "ωB97M(2)": [-38.4, -29.8, -23.8], "CCSD(T)": [-37.9, -29.4, -23.5]}}, "H2": {"fastest_at_400_°C": "H2 → 2 H", "log10 of a ceiling on the calculated channels' forward rate per second at 200, 300 and 400 °C": {"ωB97M-V": [-39.8, -31.6, -25.8], "PBE0-D3(BJ)": [-38.0, -30.1, -24.5], "r²SCAN-D4": [-39.4, -31.3, -25.6], "ωB97M(2)": [-39.8, -31.6, -25.8], "CCSD(T)": [-40.2, -31.9, -26.1]}}}}, "simulated_growth": {"about": "Simulated every 25 °C. Growth is the metal's atoms a nm² in the last cycle, and counts from 0.15. It's unlimited, as in chemical vapour deposition, if it's over 30 or if a dose of the precursor by itself still deposits over a quarter as much after 200 to 1,900 s of it, on the shared steps, which lack any traps or routes that this cycle's add. That deposit may then still be changing, by tenfold or more. What one reactant deposits otherwise is named at about that share, and etching is a net loss of the metal. Such rates assume an endless supply of gas. Self-limited growth needn't be saturated, since the cycle may clear the residues that stop a reactant by itself. A window is where growth is self-limited, the metal's share of the deposit is within 9 at.% of the film's, the precursor doesn't go on depositing with its residues, and no foreign solid is named. One is named only if it's favoured at the end of every dose (in unlimited growth, of the precursor's), among the elements and the incomplete set of compounds, nearly all binary, that were calculated. The face also has to hold over one atom a nm² of each of its foreign elements, even if only in whole ligands, so a solid may be favoured within a window too. Of several, the one that gains most for each of its atoms is named, though another may be more stable. All four functionals put every checked deposition from a halide, a carbonyl or RuO4 too far uphill, by about half of its enthalpy's mean size, so a lack of growth, or etching, may be false even where they agree.", "doubt": "On a nitride the model has only some of the states through which a real cycle may run, and the metal has to lose its halogens and organic ligands before it joins the film. That can decide the outcome, so a lack of growth may be false. In rev-vdW-DF2 a deposit of another composition grows at 625 °C, which doesn't count as the film. At 625 °C the solids gain 0.8 N for each Mo. Near or below the simulated amounts of N*, DFT's layers rebuild the face or react, so their saturation is unsure, and a real face may go on reacting.", "rev-vdW-DF2": {"outcomes": {"50 to 600 °C": "no growth of Mo2N", "625 °C": "self-limited growth, off the film's composition", "650 °C": "self-limited growth; a dose converts or removes nearly all of the main solid within reach, so the amounts may depend on that assumed depth"}, "°C": [100, 150, 200, 250, 300, 350, 400], "Mo in a cycle": [0, 0, 0, 0, 0, 0, 0], "N in a cycle": [0, 0, 0, 0, 0, 0, 0], "Mo from the precursor alone": [0, 0, 0, 0, 0, 0, 0], "still_changing_in_the_last_cycle": "50 °C", "at_400_°C_where_the_cycles_give_no_growth": {"left_on_each_nm2": {"N*": 11, "F*": 0.081}}}, "r²SCAN+rVV10": {"outcomes": {"50 to 650 °C": "no growth of Mo2N"}, "°C": [100, 150, 200, 250, 300, 350, 400], "Mo in a cycle": [0, 0, 0, 0, 0, 0, 0], "N in a cycle": [0, 0, 0, 0, 0, 0, 0], "Mo from the precursor alone": [0, 0, 0, 0, 0, 0, 0], "still_changing_in_the_last_cycle": "75 °C", "at_400_°C_where_the_cycles_give_no_growth": {"left_on_each_nm2": {"N*": 11, "F*": 2.6}}}, "optB88-vdW": {"outcomes": {"50 °C": "no growth of Mo2N; a dose converts or removes nearly all of the main solid within reach, so the amounts may depend on that assumed depth", "75 to 550 °C": "no growth of Mo2N", "575 to 625 °C": "self-limited growth, off the film's composition", "650 °C": "self-limited growth; a dose converts or removes nearly all of the main solid within reach, so the amounts may depend on that assumed depth"}, "°C": [100, 150, 200, 250, 300, 350, 400], "Mo in a cycle": [0, 0, 0, 0, 0, 0, 0], "N in a cycle": [0, 0, 0, 0, 0, 0, 0], "Mo from the precursor alone": [0, 0, 0, 0, 0, 0, 0], "at_400_°C_where_the_cycles_give_no_growth": {"left_on_each_nm2": {"N*": 11, "F*": 1.3}}}, "RPBE": {"outcomes": {"50 to 275 °C": "no growth of Mo2N", "300 to 325 °C": "self-limited growth, off the film's composition", "350 to 425 °C": "no growth of Mo2N", "450 to 600 °C": "etching", "625 °C": "no growth of Mo2N", "650 °C": "self-limited growth, off the film's composition"}, "°C": [100, 150, 200, 250, 300, 350, 400], "Mo in a cycle": [0, 0, 0, 0, 0.22, 0, -0.009], "N in a cycle": [0, 0.0051, 0.0088, 0.0066, 0.022, 0.01, 0], "Mo from the precursor alone": [0, 0, 0, 0, 0, 0, 0], "still_changing_in_the_last_cycle": "350 °C", "at_275_°C_where_the_cycles_give_no_growth": {"left_on_each_nm2": {"N*": 5.7, "F*": 3.8, "MoNF3*": 0.12}, "most_limiting_step": "F* + H* → HF*, in the dose and purge of H2. Its barrier on the bare face is 1.49 eV. Made ten times faster both ways, it raises the growth a few cycles later from 0.086 to 0.41, the most of 25 tried that pile up no residue. Over the last 20 of 200 more cycles the mean growth is 0.42 with that haste, and 0.086 without."}}, "rev-vdW-DF2, if every adsorbate crowds every other": {"50 to 175 °C": "no growth of Mo2N, with solid MoF3 favoured", "200 to 225 °C": "no growth of Mo2N", "250 to 275 °C": "no growth of Mo2N, with solid MoF3 favoured", "300 °C": "no growth of Mo2N", "325 to 575 °C": "no growth of Mo2N; a dose converts or removes nearly all of the main solid within reach, so the amounts may depend on that assumed depth", "600 to 650 °C": "no growth of Mo2N"}, "rev-vdW-DF2, if a metal atom can join or leave the film with one halogen, as at a kink": {"50 to 200 °C": "no growth of Mo2N", "225 °C": "self-limited growth, off the film's composition", "250 to 325 °C": "no growth of Mo2N", "350 to 575 °C": "self-limited growth, off the film's composition", "600 °C": "no growth of Mo2N", "625 °C": "etching", "650 °C": "etching; a dose converts or removes nearly all of the main solid within reach, so the amounts may depend on that assumed depth"}}, "one_simulated_cycle": {"about": "Cycle 36 of rev-vdW-DF2's simulation at 625 °C, on each nm². Only the largest amounts are given.", "doses": [{"dose": "MoF6", "gases_given_off_less_taken_up": {"MoF6(g)": -11, "MoF5(g)": 11, "N2(g)": 0.26, "MoF4(g)": 0.041}, "left_after_its_purge": {"F*": 12, "N*": 5.6}, "change_in_solids": {"MoN(s)": -1.2, "Mo2N(s)": 0.73}}, {"dose": "NH3", "gases_given_off_less_taken_up": {"H2(g)": 100, "NH3(g)": -73, "N2(g)": 36, "HF(g)": 12}, "left_after_its_purge": {"N*": 5.7, "F*": 0.32}, "change_in_solids": {"MoN(s)": 3.8, "Mo2N(s)": -1.9}}, {"dose": "H2", "gases_given_off_less_taken_up": {"N2(g)": 0.59, "HF(g)": 0.32, "H2(g)": -0.18, "NH3(g)": 0.014}, "left_after_its_purge": {"N*": 5.6}, "change_in_solids": {"MoN(s)": -2.4, "Mo2N(s)": 1.2}}]}, "simulated_window_up_to_400_°C": {"rev-vdW-DF2": "none", "r²SCAN+rVV10": "none", "optB88-vdW": "none", "RPBE": "none", "agreement": "No functional has one.", "rev-vdW-DF2, if every adsorbate crowds every other": "none", "rev-vdW-DF2, if the steps whose tops weren't found have no barrier": "none", "rev-vdW-DF2, if a metal atom can join or leave the film with one halogen, as at a kink": "none", "self-limited growth, without the window's other conditions": {"rev-vdW-DF2": "none", "r²SCAN+rVV10": "none", "optB88-vdW": "none", "RPBE": "300 to 325 °C"}}}